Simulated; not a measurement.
{"formula": "Co5Pt", "space_group": "P4/mmm", "property": "plasma frequency and Fermi velocity", "method": {"name": "r²SCAN", "program": "The DFT code and BoltzTraP2 26.3.1", "known_error": "In our tests on 28 metals, its plasma frequencies missed the measured ones by 13% in the median and were mostly too high, most of all in the magnets Fe and FeSn, at 1.7 and 2.6 times the measured."}, "notes": ["BoltzTraP2 interpolated the bands from 275 irreducible k-points. The sums over the Fermi surface are at 300 K, without spin–orbit coupling. The plasma frequency is Drude's, unscreened. All electrons are taken to have one mean free path λ, which isn't calculated. Correlations that make electrons heavier are left out.", "These are the figures of the magnetic order that is given, and can change much with that order.", "The remaining notes are on the crystal's structure and ground state.", "r²SCAN puts the magnetic metals Cr, Fe and Co too low in energy beside many of their compounds, so one that has been made can seem unstable, most of all where that element is among its competing phases.", "r²SCAN can give a metal moments that are too large, or that the real one lacks, and can choose the wrong order."], "caution": "The crystal's structure or ground state is in some doubt; see the notes after the results.", "values": {"plasma_frequency_eV": 6.77, "rms_fermi_velocity_1e5_m_per_s": 5.15, "resistivity_times_mean_free_path_1e-16_ohm_m2": 7.21, "lowest_plasma_frequency_eV": 6.11, "highest_plasma_frequency_eV": 7.07, "resistivity_times_mean_free_path_along_best_axis_1e-16_ohm_m2": 6.06, "resistivity_times_mean_free_path_along_worst_axis_1e-16_ohm_m2": 11.6, "spin_polarisation_of_current_percent": 49}, "structure": {"cell": {"a": 2.612, "c": 10.304}, "sites": [["Co", "1a", 0, 0, 0], ["Co", "2g", 0, 0, 0.3145], ["Co", "2h", 0.5, 0.5, 0.1579], ["Pt", "1d", 0.5, 0.5, 0.5]], "relaxed_in": "r²SCAN", "starting_structure": "a calculated one from the Alexandria database"}, "ground_state": {"method": "r²SCAN", "program": "dft", "energy_above_hull_meV_per_atom": 73, "magnetic_order": "ferromagnetic"}, "notes_on_the_results": {"notes": ["The plasma frequency is 7.07 eV in the ab plane and 6.11 along c, with a root mean square of 6.77.", "The resistivity times λ is 6.06 × 10⁻¹⁶ Ω m² in the ab plane and 11.6 along c, with a harmonic mean of 7.21.", "The mean plasma frequency is 5.84 eV for the majority spin and 3.42 eV for the minority spin, which add in squares. In these sums the two spins have 0.13 and 0.64 states per eV and atom, with root-mean-square velocities of 10.7 and 2.86 × 10⁵ m/s. With one relaxation time, the current's spin polarisation is 49%, in favour of the majority spin.", "The remaining notes are on the crystal's structure and ground state.", "Another structure of this formula, one from Alexandria in space group P-62m, lies 26 meV per atom below the crystal."]}, "run_times": {"this_property": ["r²SCAN single point with band energies, 3 runs (6 atoms, 1,568 k-points, spin-polarised): from 12 s (bands at 110 k-points) to 18 s (bands at 275 k-points) on 16 vCPUs (AMD EPYC), summing to 46 s.", "BoltzTraP2, band interpolation and Boltzmann transport, 2 runs (6 atoms, 18 bands): 31 s (275 irreducible k-points) and 33 s (110 irreducible k-points) on 4 vCPUs (AMD EPYC).", "Together these used 17 vCPU-minutes."]}}